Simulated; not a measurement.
{"formula": "V2CAs", "space_group": "P6_3/mmc", "property": "sound speeds, the Debye temperature, and rough estimates of the thermal conductivity", "method": {"name": "Christoffel's equation for sound, starting from the crystal as relaxed in vdW-DF2", "program": "VASP 6.6.1", "run_in": "vdW-DF2", "by_quantity": ["Debye temperature, longitudinal speed of sound, transverse speed of sound: vdW-DF2, from the elastic constants"], "in_general": "The elastic constants, from strained cells in the ground state's own method, give the speeds and the Debye temperature. Cahill's model gives the conductivity of a glass, and Slack's formula a rough one for the crystal, with no scattering calculated and the anharmonicity guessed from Poisson's ratio. In our test on 51 measured crystals, with r²SCAN's elastic constants, Slack's was typically off by a factor of 2.6, either way. The ground state's own program gives the stresses. Our own scripts fit the elastic constants to them, and apply the published formulas."}, "structure": {"cell": {"a": 3.204, "c": 11.538}, "sites": [["V", "4f", "1/3", "2/3", 0.5896], ["C", "2a", 0, 0, 0], ["As", "2c", "1/3", "2/3", 0.25]], "relaxed_in": "vdW-DF2", "starting_structure": "a calculated one from the Materials Project"}, "values": {"longitudinal_sound_speed_of_a_polycrystal_in_km/s": 6.87, "shear_sound_speed_of_a_polycrystal_in_km/s": 3.93, "Debye_mean_of_the_sound_speeds_in_km/s": 4.36, "highest_sound_speed_in_any_direction_in_km/s": 7.13, "lowest_sound_speed_in_any_direction_in_km/s": 3.58, "acoustic_impedance_of_a_polycrystal_in_MRayl": 42.0, "Debye_temperature_from_the_elastic_constants_in_K": 554, "least_lattice_thermal_conductivity_at_300_K_by_Cahill's_model_in_W/(m_K)": 1.22, "lattice_thermal_conductivity_at_300_K_by_Slack's_formula_in_W/(m_K)": null}, "notes_on_the_results": {"notes": ["Sound, from the elastic constants by VASP's vdW-DF2: in a polycrystal 6.87 km/s lengthwise and 3.93 in shear, from a bulk modulus of 162 GPa, a shear modulus of 94.6 GPa and a density of 6.11 g/cm³. Its acoustic impedance is 42.0 MRayl.", "The three waves' speeds in km/s are 6.61, 4.43 and 3.68 along a; 6.68, 4.43 and 4.43 along c. Over all directions they range from 3.58 to 7.13.", "Debye temperature: 554 K, from a mean speed of 4.36 km/s, which is over the single crystal's directions and weights the slowest waves most.", "Cahill's model gives 1.22 W/(m K) at 300 K for the conductivity that its lattice would have as a glass, which is roughly the least that it could have.", "In vdW-DF2 it is a metal, whose electrons carry and scatter heat, so Slack's estimate is left out."]}, "run_times": {"this_calculation": ["The learned potential PET-OMat, finite-difference Hessian to precondition DFT's relaxation, 4 runs (8 atoms): 9 s each on 4 vCPUs (Intel Xeon), summing to 36 s.", "VASP, vdW-DF2 relaxation in a fixed cell for the elastic constants, 4 runs (8 atoms, 2,646 k-points, 3 steps): 5.7 to 32 min each on 16 vCPUs, summing to 74 min.", "Together these used 20 vCPU-hours."]}}